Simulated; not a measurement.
{"formula": "C7H13N3O3", "space_group": "P-1", "property": "band gap", "method": {"name": "HSE06, without phonons or spin–orbit coupling, but for the values that name the coupling", "program": "dft", "known_error": "In our tests on crystals of molecules or rare-gas atoms, HSE06's gap was 2 to 4.6 eV narrower than our G₀W₀'s and 3.8 narrower than one measured band gap, though 0.3 above one edge of absorption."}, "notes": ["HSE06's band edges were sought on its k-mesh, at points where the ground state's bands lie at or near their edges, and where its own levels pointed to a narrower gap. So a place that symmetry doesn't fix is usually taken from those bands, and is only rough.", "Coordinates of k are in the reciprocal axes of the conventional cell."], "values": {"band_gap_eV": 6.29, "gap_type": "indirect, but nearly direct", "valence_top_at": "zone-boundary point k = (0.5, 0, −0.5)", "conduction_bottom_at": "Γ", "least_direct_gap_eV": 6.32, "least_direct_gap_at": "near k = (0.47, 0.39, −0.21)", "band_gap_with_spin_orbit_eV": 6.29}, "structure": {"cell": {"a": 7.231, "b": 8.174, "c": 7.954, "alpha": 107.73, "beta": 109.19, "gamma": 96.04}, "sites": [["C", "2i", 0.0341, 0.3895, 0.2384], ["C", "2i", 0.1074, 0.6879, 0.3089], ["C", "2i", 0.1227, 0.1273, 0.766], ["C", "2i", 0.251, 0.4477, 0.8393], ["C", "2i", 0.2583, 0.4668, 0.3578], ["C", "2i", 0.2774, 0.2617, 0.7567], ["C", "2i", 0.4298, 0.0692, 0.2214], ["H", "2i", 0.0031, 0.3179, 0.0875], ["H", "2i", 0.0369, 0.6976, 0.7093], ["H", "2i", 0.1262, -0.0063, 0.686], ["H", "2i", 0.1553, 0.1367, 0.9138], ["H", "2i", 0.2016, 0.9421, 0.3389], ["H", "2i", 0.2606, 0.2327, 0.6083], ["H", "2i", 0.2857, 0.4884, 0.9935], ["H", "2i", 0.2936, 0.4774, 0.5061], ["H", "2i", 0.3535, 0.3906, 0.3017], ["H", "2i", 0.3483, 0.5447, 0.818], ["H", "2i", 0.3731, 0.8952, 0.9703], ["H", "2i", 0.414, 0.7386, 0.4458], ["H", "2i", 0.4283, 0.2511, 0.8344], ["O", "2i", 0.3224, 0.9172, 0.0783], ["O", "2i", 0.3829, 0.1062, 0.366], ["O", "2i", 0.4335, 0.8346, 0.7948], ["N", "2i", 0.0435, 0.4503, 0.7397], ["N", "2i", 0.0797, 0.8465, 0.3163], ["N", "2i", 0.2861, 0.6433, 0.3472]], "relaxed_in": "r²SCAN+rVV10", "starting_structure": "a measured one from the Crystallography Open Database"}, "ground_state": {"method": "r²SCAN+rVV10", "program": "dft", "energy_above_hull_meV_per_atom": 117, "band_gap_eV": 5.18, "magnetic_order": "none"}, "notes_on_the_results": {"notes": ["Spin–orbit coupling doesn't change the gap in r²SCAN on this structure, and so is taken not to change HSE06's.", "The remaining notes are on the crystal's structure and ground state.", "Its volume ends 6% smaller than in the measured structure from which it began. The calculation leaves out thermal and zero-point expansion."]}, "run_times": {"this_property": ["HSE06 single point with band energies (52 atoms, 18 k-points, bands at 8 k-points): 42 s on 16 vCPUs (Intel Xeon).", "r²SCAN single point, 2 runs (52 atoms): 10 s (36 k-points) and 21 s (100 k-points) on 16 vCPUs (Intel Xeon).", "r²SCAN single point with band energies, 2 runs (52 atoms, 36 k-points): 20 s (bands at 66 k-points) and 29 s (bands at 124 k-points) on 16 vCPUs (Intel Xeon).", "r²SCAN+SOC single point with band energies (52 atoms, 36 k-points, with a search for the band edges over many further k-points): 19 s on 16 vCPUs (Intel Xeon).", "Together these used 38 vCPU-minutes.", "Of these, the runs added for a study of the band edges with spin–orbit coupling (methods run: r²SCAN, r²SCAN+SOC) used 26 vCPU-minutes.", "A calculation may also rest on runs that weren't added for it."]}}